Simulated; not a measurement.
{"formula": "DyFeC2", "space_group": "Amm2", "property": "dilute substitutional solute", "of": {"solute": "Si"}, "method": {"name": "r²SCAN supercell, relaxed in a fixed cell and corrected for its strain", "program": "our DFT code", "known_error": "In pure non-magnetic metals, plain r²SCAN missed 22 measured heats of solution by 0.13 eV on average and up to 0.5, 32 changes of volume by 0.6 Å³ and up to 3.8, with transition metals' the worst, and 18 bindings with a vacancy by 0.07 eV and up to 0.2, and all three heats at saturation were 0.3 to 0.7 eV too high; no compound was checked; no magnet was checked in this functional."}, "notes": ["One atom of Si took the place of one of Fe or C or Dy in an antiferromagnetic supercell of 72 atoms that repeats every 9.9 Å, and the atoms were relaxed in the fixed cell. Each of four unlike sites was calculated.", "No site between the atoms was calculated. Each cell was relaxed again after the Si had been pushed 0.3 Å off its place, so that no symmetry could hold it. That gained no more than 0.02 eV. A lower form may still have been missed. Zero-point motion and the entropy of vibrations are left out. The 4f electrons of Dy are held in the core, so their moments are left out, and their number can't change.", "The remaining notes are on the crystal's structure and ground state.", "Dy is calculated as trivalent, with its 4f electrons held in the core, so their moment and levels are left out. Its PAW file is pslibrary's, regenerated with an added f projector that was set by agreement with VASP.", "r²SCAN puts the magnetic metals Cr, Fe and Co too low in energy beside many of their compounds, so one that has been made can seem unstable, most of all where that element is among its competing phases.", "r²SCAN can give a metal moments that are too large, or that the real one lacks, and can choose the wrong order."], "caution": "Some of these results are doubtful; see the notes after them.", "structure": {"cell": {"a": 3.71, "b": 4.517, "c": 5.89}, "sites": [["Dy", "2a", 0, 0, 0], ["Fe", "2b", 0.5, 0, 0.406], ["C", "4e", 0.5, 0.1562, 0.7165]], "relaxed_in": "r²SCAN", "starting_structure": "a calculated one from the Materials Project"}, "values": {"replaces": "Fe", "heat_of_solution_from_its_element_eV": 0.98, "chemical_potential_of_the_replaced_atom_for_that_heat_from_its_element_eV": 0.0, "heat_of_solution_at_saturation_eV": 2.07, "change_of_volume_Å3_per_solute_atom": -1.7}, "ground_state": {"method": "r²SCAN", "program": "our DFT code", "energy_above_hull_meV_per_atom": 20, "magnetic_order_without_4f_moments": "antiferromagnetic"}, "notes_on_the_results": {"notes": ["Its heat of solution on Fe is 0.98 eV, counted from Si (space group Fd-3m). That is for the growth of the host that favours the solute most, with a chemical potential, counted from the element at 0 K, of 0.00 eV for Fe, in equilibrium with elemental Fe. The heat would be 1.87 eV on C, 2.14 eV on C and 4.05 eV on Dy, in the growth that favours each. At saturation the heat on Fe is 2.07 eV, with chemical potentials, counted from the elements at 0 K, of −1.09 eV for Si and 0.00 eV for Fe, in equilibrium with elemental Fe and solid Fe₁₇Si from our own calculations. That heat depends on how stable solid Fe₁₇Si really is, for which only a predicted structure was used. The higher the heat at saturation, the less dissolves.", "With the Si on Fe, relaxing moves the nearest atoms: 4 C by 0.02 Å inwards on average. The Si stays on the site, and as nearest neighbours has 4 C at 1.88 to 1.99 Å. By the cell's stress and the host's bulk modulus, each atom of Si would shrink the crystal by 1.7 Å³, or 14% of a mean atom's volume. The Si itself has next to no moment. The cell has a net moment of 2.08 μB.", "On C the Si would change the volume by +12.7 Å³, and has 1 C at 1.77 Å and 2 Fe at 2.09 Å. On C it would change the volume by +13.0 Å³, and has 1 C at 1.76 Å and 1 Fe at 2.06 Å. On Dy it would change the volume by −2.4 Å³, ends 0.75 Å off the site, and has 2 C at 2.21 to 2.30 Å and 1 Fe at 2.33 Å.", "Only the neutral solute was calculated. The host's bands only touch or overlap slightly, so the real crystal may have a gap, and a charged solute may then cost less.", "The remaining notes are on the crystal's structure and ground state.", "In its magnetic order, a distortion strains the crystal by up to 1.0% and shifts atoms by up to 0.02 Å, which is averaged out in the structure that is given."]}, "run_times": {"this_property": ["Choice of a supercell: 2 s on 16 vCPUs (Intel Xeon).", "Our DFT code, r²SCAN single point, 3 runs (8 atoms, 1,620 k-points, spin-polarised): 64 to 92 s each on 16 vCPUs (Intel Xeon), summing to 3.7 min.", "Our DFT code, r²SCAN single point, 4 runs (72 atoms, 180 k-points, spin-polarised): 10 to 18 min each on 32 vCPUs (Intel Xeon), summing to 55 min.", "Our DFT code, r²SCAN relaxation in a fixed cell, 12 runs (72 atoms, 3×3×3 k-mesh, spin-polarised): from 2.3 min (6 steps) to 9.0 min (5 steps) on 16 vCPUs, summing to 71 min.", "Together these used 50 vCPU-hours.", "Its runs, timed or not, include those on the perfect crystal, but not any shared ones behind its elements' energies and its competing phases."]}}